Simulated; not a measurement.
{"material": "amorphous SiO₂/largely crystalline HfO₂ with an oxide layer of 75% Dy and 25% Ce", "family": "dipole layers between amorphous silica and largely crystalline hafnia", "design": {"dopant": "Ce", "codopant": "Dy", "share": 75}, "added_cations_1e14_per_cm2": {"Ce": 1.81, "Dy": 5.44}, "method": "Learned potentials made this structure. NEP89 quenched the two films, and PET-MAD relaxed them, and then, with every mass set to 25 u, melted the middle of the stack at 5000 K, held it at 3200 K for 4.5 ps, cooled it to 1400 K in 9 ps and then to 100 K, and relaxed it. r²SCAN in our DFT code at 500 eV (PAW, Γ point, dipole correction) then relaxed it for up to 12 steps, towards 0.12 eV/Å. Atoms tagged 0 stayed where the potentials put them, and those tagged 2 moved as one body. The undoped stacks' and crystalline oxides' values were calculated beforehand in our DFT code, with the same PAW files. A threshold shift is the vacuum step of a blank, which is the same stack with a layer of HfO₂, less this stack's. The learned potential is poor for open 4f shells, so it melted Y in place of Dy, and only the DFT relaxation tells the two apart. There Dy is trivalent, with its 4f electrons held in the core, so their levels are left out of the gap.", "check_against_measurements": {"summary": "This method missed its check against measured shifts twice. At first, against the stack with no layer, only three of La, Al, Y, Mg and Sc had the right sign, where four were asked. The blank was brought in after that, and Ti, Ta, Sr and three lanthanides were tried, the last with Y standing in for them in the melt. Differences between layers were then 0.32 V off (root mean square), where 0.25 was allowed and predicting no change gives 0.44. Against the blank, ten of the 11 shifts were too negative, and two of the three measured as positive weren't reproduced. The most negative shift was about twice the largest reported for it, and for the four new elements with negative measured shifts, differences were no better than predicting none. So the check supports a large change's direction, and not its size. Most measured doses are unknown, and two values are inferred from abstracts. The other elements, and the gap, thickness and energy, are unchecked.", "properties": {"threshold shift": {"bar": "missed, with differences between layers 0.32 V off, where 0.25 was allowed and predicting no change gives 0.44, and two of three measured positive shifts not reproduced", "least_change_taken_as_resolved": "0.75 V"}}}, "limits": "There is no silicon channel, gate metal or fixed charge, and the layer was put at the interface by hand. The potentials have no explicit long-range electrostatics. PET-MAD's energies favour large dipoles more than r²SCAN's do, so it probably exaggerates differences between layers. The slab's free faces can set its gap. The melt's height is fixed by an assumed volume for each oxide, which the added thickness mostly repeats.", "caution": "Some of these results are doubtful; see the notes after them.", "zero_of_the_shifts": "The blank only adds HfO₂ to HfO₂, which should shift nothing, yet its vacuum step lies 0.26 ± 0.05 V from that of the stack with no layer, for an unknown cause. So the zero of these shifts is unsure by about that much, and those from the blank were mostly more negative than the measured ones.", "cells": 123, "threshold_shift_V": {"mean": -0.515, "standard_error": 0.065}, "added_thickness_angstrom": {"mean": 2.622, "standard_error": 0.023}, "slab_gap_r2SCAN_plus_HSE06_opening_eV": {"mean": 2.946, "standard_error": 0.084}, "energy_per_cation_from_crystalline_oxide_eV": {"mean": 0.11, "standard_error": 0.033}, "single_cells_shifts_V": [-1.56, -2.38, -0.11, -0.66, -1.34, -0.45, -1.07, -1.11, -0.63, -0.71, -1.55, -1.07, -1.23, 0.17, -0.52, -0.81, -0.97, -1.3, -0.66, -0.82, -1.19, 0.57, -0.31, -0.01, 0.1, -0.32, -0.76, -1.45, -0.75, -0.36, -1.28, -1.06, -0.14, -0.65, -1.22, -1.02, -0.1, 0.14, 0.04, -0.31, -0.07, 0.3, -0.05, -1.55, -0.89, 0.26, 0.48, -0.3, -0.45, -1.13, 0.54, -1.38, -0.64, -0.93, -0.38, 0.16, -0.73, -0.47, -2.44, -0.14, -0.46, 0.14, -1.54, -0.65, -0.16, -0.95, -0.83, 0.41, 0.22, 1.71, -0.34, -1.04, -0.3, -0.49, 0.19, 0.14, -0.04, 0.27, -0.49, -0.03, -1.27, -0.15, -0.52, -1.8, -0.97, -0.8, -0.37, 0.12, -0.38, 0.57, 1.03, -0.11, -0.37, -1.62, -0.8, -1.22, -0.62, -0.31, -0.67, -0.52, 0.09, 1.56, -0.14, 0.49, -0.77, -1.1, -1.11, -0.34, -1.03, -0.62, -1.05, -1.46, -0.93, -0.37, -2.59, -0.71, -0.22, 1.34, -0.46, -0.78, -0.66, 0.44, 0.68], "report": "Means over 123 cells, each ± its standard error. Learned potentials melted, quenched and relaxed them, and r²SCAN relaxed their middles further.\nLeft out: 5 because the gap was under 0.2 eV.\nThreshold shift from the blank: −0.52 ± 0.07 V. Single cells scatter by 0.73 V, with quartiles of −1.00, −0.52 and −0.09 V.\nThat is a dipole of −0.19 ± 0.02 D for each added cation, counted positive where the hafnia's side is positive.\nFrom the stack with no layer, the shift would be −0.25 ± 0.07 V. The check against measurements didn't settle which zero is better.\nFormal ionic charges on the same atoms, with no electronic screening, would give −1.05 ± 0.36 V from the blank.\nIn 4 of the cells, HSE06 at fixed atoms moves the shift by −0.07 ± 0.02 V. That isn't included.\nNo measured shift was compared for Ce.\nMeasured with Dy alone, in other stacks: about −0.25 V from a 1 nm cap, of which an unknown share reached the interface (Van Elshocht et al., Journal of Vacuum Science and Technology B 27, 209, 2009).\nCe: effective coordination number 4.7, with Ce–O bonds of 2.21 Å. Of its oxygens, 37% also bind Si and 55% Hf. Its depths have a standard deviation of 2.3 Å.\nDy: effective coordination number 5.4, with Dy–O bonds of 2.27 Å. Of its oxygens, 46% also bind Si and 57% Hf. Its depths have a standard deviation of 2.0 Å.\nAgainst the stack with no layer, Si–O–Si bridges change by −3.0 ± 0.2 a cell, and oxygens on just one Si by +6.0 ± 0.4. Against the blank, whose HfO₂ itself opens about two bridges, they change by −0.9 ± 0.2 and +1.9 ± 0.4.\nThickness added to the stack with no layer: +2.62 ± 0.02 Å. The melt was held 2.78 Å taller, by an assumed 38.3 Å³ for each added cation with its oxygen, so this thickness mostly repeats an input.\nGap of the whole slab: 2.95 ± 0.08 eV, against 5.09 in the blank. It is r²SCAN's mean of 1.39 eV, plus the 1.55 eV that HSE06 adds in 4 of the cells.\nIn r²SCAN the highest filled state lies 94% on O, with 36% in the two unmelted outer layers. In r²SCAN the lowest empty state lies 96% on Ce, with 0% in the two unmelted outer layers. A state's shares are as our DFT code divides it among the atoms, and another division would give other shares.\nEnergy to take in a cation from CeO₂ (space group 225, relaxed in r²SCAN in VASP) and Dy₂O₃ (space group 206, relaxed in r²SCAN in VASP): +0.11 ± 0.03 eV. It includes what the fast quench leaves in the glass.\nThe learned potential is poor for open 4f shells, so it melted Y in place of Dy, and only the DFT relaxation tells the two apart. There Dy is trivalent, with its 4f electrons held in the core, so their levels are left out of the gap.\nr²SCAN's root mean square force on the melted atoms was 0.23 eV/Å before it relaxed them. The largest force left in a cell has a median of 0.11 eV/Å, and is at most 2.12.", "notes_on_the_results": {"known_limit": "Where our DFT code holds a lanthanide's 4f shell in the core, it uses pslibrary's PAW files with an added f projector. That projector was set by agreement with VASP, so a repeat in VASP isn't wholly independent. "}, "run_times": ["melt and quench of 2 cells with the learned potential PET-MAD, 64 runs (165 atoms): 2,135 to 6,013 s each on 4 vCPUs (AMD EPYC, Intel Xeon).", "r²SCAN relaxation in our DFT code, 128 runs (165 atoms): 300 to 4,334 s each on 16 vCPUs (AMD EPYC, Intel Xeon).", "HSE06 single point in our DFT code, 4 runs (165 atoms): 596 to 1,143 s each on 16 vCPUs (AMD EPYC, Intel Xeon)."]}